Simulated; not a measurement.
{"formula": "Mg2FeO3", "space_group": "Cm", "property": "effective masses", "method": {"name": "r²SCAN+U without spin–orbit coupling or phonons, as the bare bands' conductivity masses, averaged over each edge's carriers at 300 K", "program": "The DFT code and BoltzTraP2 26.3.1"}, "notes": ["A carrier's mass is the harmonic mean over directions.", "The distance to the next band is the least at one k-point, among the states within 0.1 eV of the edge.", "The moments are held in their order, which a real crystal may have lost at 300 K. Another order, even of nearly the same energy, can halve or double a heavy mass.", "Values are capped at 50 mₑ. A heavier mass is only rough, and the interpolation's noise can make it far too light.", "These masses can depend strongly on the U, and with the same U two codes differed by a quarter in one of our tests. Real carriers in such a crystal may hop as small polarons, which are left out.", "The remaining notes are on the crystal's structure and ground state.", "In our tests on oxides, the gap in r²SCAN with a U missed measured ones by 0.5 eV on average, and was about as often too wide as too narrow.", "r²SCAN+U can choose the wrong magnetic order, or give one to a crystal that really has none.", "With a U, an order of the d orbitals can distort a crystal far more than it really does."], "caution": "Some of these results are doubtful; see the notes after them.", "structure": {"cell": {"a": 5.225, "b": 8.972, "c": 5.249, "beta": 110.29}, "sites": [["Mg", "2a", 0, 0, 0], ["Mg", "2a", 0.4919, 0, 0.508], ["Mg", "4b", 0.4928, 0.3323, 0.4969], ["Fe", "4b", 0.4888, 0.1681, 0.0002], ["O", "2a", 0.2298, 0, 0.7391], ["O", "2a", 0.7399, 0, 0.2454], ["O", "4b", 0.2429, 0.1623, 0.2642], ["O", "4b", 0.252, 0.3345, 0.7441]], "relaxed_in": "r²SCAN+U (U = 2.5 eV on Fe)", "starting_structure": "a calculated one from the Alexandria database"}, "values": {"electron_mass_mₑ": 1.0, "electron_masses_by_direction_mₑ": {"at 6° from [101]": 0.85, "at 5° from [10−1]": 1.0, "along b": 1.2}, "electron_density_of_states_mass_mₑ": 0.75, "effective_density_of_conduction_states_at_300_K_per_cm3": 1.6e+19, "distance_to_the_next_conduction_band_of_its_spin_eV": 0.0, "hole_mass_mₑ": 16, "hole_masses_by_direction_mₑ": {"at 17° from a": 7.4, "at 17° from the normal to the ab plane": 20, "along b": "over 50"}, "hole_density_of_states_mass_mₑ": 14, "effective_density_of_valence_states_at_300_K_per_cm3": 1.4e+21, "distance_to_the_next_valence_band_of_its_spin_eV": 0.0}, "ground_state": {"method": "r²SCAN+U", "program": "dft", "energy_above_hull_meV_per_atom": 14, "magnetic_order": "antiferromagnetic"}, "notes_on_the_results": {"notes": ["Holes: 7.42 mₑ at 17° from a, 19.7 at 17° from the normal to the ab plane and 540 along b, with a harmonic mean of 16.0. Their density-of-states mass, with all bands and valleys, is 14.3 mₑ. At the edge's own wavevector, the next band of its spin lies 0.03 eV lower. Among the states within 0.1 eV of the edge, that vertical distance falls to zero.", "The magnetic cell is twice as large as the crystal's primitive cell. That folds the bands, so the next band can be the same one, brought from another wavevector.", "A check of the slopes at some points suggests that the interpolation makes the electrons about 9% too heavy.", "The remaining notes are on the crystal's structure and ground state.", "The crystal's relaxation began in space group C2/m with 12 atoms in the primitive cell, and didn't keep that symmetry.", "The lowest calculated mixture of competing phases rests on the fitted energy of Fe, with which that metal's compounds are usually off by 0.1 eV for each of its atoms, and seldom by over 0.3. Alloys and other metal-rich compounds of Fe are left out in r²SCAN+U, and one of them might lower the mixture."], "on_the_method": {"known_error": "We have no test on magnets or on bands as narrow as its holes', whose masses depend strongly on the functional and the U, and whose real carriers often hop as small polarons."}}, "run_times": {"this_property": ["r²SCAN+U single point with band energies, 6 runs (24 atoms, 168 k-points, spin-polarised): from 40 s (bands at 86 k-points) to 2.1 min (bands at 320 k-points) on 16 vCPUs (AMD EPYC), summing to 6.8 min.", "BoltzTraP2, band interpolation and Boltzmann transport (24 atoms, 12 bands, 427 irreducible k-points): 36 s on 4 vCPUs (Intel Xeon).", "Together these used 1.9 vCPU-hours."]}}